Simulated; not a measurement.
{"formula": "Sr3Ga4O9", "space_group": "P-1", "property": "infrared spectrum", "method": {"name": "r²SCAN, from the harmonic vibrations at Γ and the Born charges", "program": "dft", "known_error": "In our tests of r²SCAN on 200 measured infrared and Raman lines of 41 crystals, half of the frequencies were within 1.6% and nine in ten within 7%, soft ones worst, but no intensity was compared with a measurement."}, "notes": ["By symmetry, the optical modes are 48Ag, seen in Raman spectra alone; and 45Au, seen in infrared spectra alone.", "The lines are at their harmonic, transverse frequencies. Stability away from Γ wasn't calculated. Only some are described one by one, mostly the strongest. Intensities are areas, averaged over directions and for a mole of the formula as it's written. A relative one has the largest as 100, and is null where symmetry forbids the line. Only the main shares of the kinetic energy are given. A line with no motion named may still stretch bonds.", "The remaining notes are on the crystal's structure and ground state.", "The gap in r²SCAN is typically 20 to 30% too narrow, by our tests."], "values": {"infrared_active_lines": 45, "strongest_line_cm-1": 499, "its_intensity_km_per_mol": 951, "total_intensity_km_per_mol": 8222, "highest_polar_longitudinal_frequency_cm-1": 768, "lines": [{"frequency_cm-1": 62, "symmetry": "Ag", "relative_intensity": null, "raman_active": true, "kinetic_energy": "Sr 49%, Ga 30%, O 21%"}, {"frequency_cm-1": 293, "symmetry": "Au", "relative_intensity": 58, "raman_active": false, "kinetic_energy": "O 75%, Ga 22%"}, {"frequency_cm-1": 306, "symmetry": "Au", "relative_intensity": 66, "raman_active": false, "kinetic_energy": "O 77%, Ga 20%"}, {"frequency_cm-1": 353, "symmetry": "Au", "relative_intensity": 46, "raman_active": false, "kinetic_energy": "O 88%"}, {"frequency_cm-1": 499, "symmetry": "Au", "relative_intensity": 100, "raman_active": false, "kinetic_energy": "O 82%, Ga 18%", "motion": "stretches Ga–O"}, {"frequency_cm-1": 595, "symmetry": "Au", "relative_intensity": 48, "raman_active": false, "kinetic_energy": "O 89%", "motion": "stretches Ga–O"}, {"frequency_cm-1": 628, "symmetry": "Au", "relative_intensity": 68, "raman_active": false, "kinetic_energy": "O 86%", "motion": "stretches Ga–O"}, {"frequency_cm-1": 652, "symmetry": "Au", "relative_intensity": 41, "raman_active": false, "kinetic_energy": "O 84%, Ga 16%", "motion": "stretches Ga–O"}, {"frequency_cm-1": 674, "symmetry": "Au", "relative_intensity": 73, "raman_active": false, "kinetic_energy": "O 88%", "motion": "stretches Ga–O"}, {"frequency_cm-1": 755, "symmetry": "Au", "relative_intensity": 8, "raman_active": false, "kinetic_energy": "O 94%", "motion": "stretches Ga–O"}], "all_absorbing_lines_cm-1": [79, 87, 92, 99, 117, 119, 125, 130, 137, 162, 166, 173, 181, 193, 201, 213, 220, 227, 230, 244, 260, 272, 277, 293, 299, 306, 337, 353, 387, 456, 466, 493, 499, 515, 532, 569, 595, 628, 637, 652, 674, 705, 707, 750, 755], "their_relative_intensities": [4, 1, 9, 6, 4, 1, 5, 3, 5, 5, 11, 3, 10, 4, 8, 7, 2, 6, 7, 5, 10, 15, 2, 58, 7, 66, 2, 46, 25, 23, 6, 19, 100, 34, 26, 39, 48, 68, 18, 41, 73, 9, 9, 7, 8]}, "structure": {"cell": {"a": 6.753, "b": 8.036, "c": 9.719, "alpha": 85.11, "beta": 72.59, "gamma": 74.34}, "sites": [["Sr", "2i", 0.0589, 0.0523, 0.1887], ["Sr", "2i", 0.1852, 0.5687, 0.1771], ["Sr", "2i", 0.3129, 0.2151, 0.4609], ["Ga", "2i", 0.2511, 0.7498, 0.4433], ["Ga", "2i", 0.3356, 0.5515, 0.7335], ["Ga", "2i", 0.3907, 0.1707, 0.8005], ["Ga", "2i", 0.4388, 0.8052, 0.9189], ["O", "2i", 0.0197, 0.8169, 0.3759], ["O", "2i", 0.2063, 0.3733, 0.7627], ["O", "2i", 0.2168, 0.7409, 0.6383], ["O", "2i", 0.2425, 0.0155, 0.8984], ["O", "2i", 0.2921, 0.2426, 0.2028], ["O", "2i", 0.3012, 0.6359, 0.9123], ["O", "2i", 0.377, 0.5223, 0.3711], ["O", "2i", 0.4106, 0.8009, 0.1142], ["O", "2i", 0.4366, 0.8975, 0.3849]], "relaxed_in": "r²SCAN", "starting_structure": "a calculated one from the Materials Project"}, "ground_state": {"method": "r²SCAN", "program": "dft", "energy_above_hull_meV_per_atom": 0, "magnetic_order": "none"}, "notes_on_the_results": {"notes": ["The Born charges, as means over directions and each element's atoms, are 2.43 for Sr, 2.57 for Ga and −1.95 for O."]}, "run_times": {"this_property": ["r²SCAN DFPT Γ-point phonons, permittivity and Born charges with their ground state (32 atoms, 24 k-points, 64-point k-mesh for the field's response in a reduced basis): 63 min on 16 vCPUs (AMD EPYC)."]}}